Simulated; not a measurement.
{"formula": "BaAl2GeO6", "space_group": "C2/c", "property": "spin–orbit splittings at the band edges", "method": {"name": "r²SCAN with spin–orbit coupling", "program": "dft", "known_error": "In our tests on 11 semiconductors with no atom heavier than tellurium, r²SCAN's split-off energies were typically 5% under the measured ones (in Carrier and Wei, arXiv:cond-mat/0403409), while its gaps are usually too narrow, and its spin splittings have had only one test against measurement (Sakano et al., arXiv:1205.3005)."}, "notes": ["The bands, and so the gap, were made self-consistent with spin–orbit coupling, with no atom moved.", "The crystal has an inversion, which with time reversal keeps every level twofold, so no band's spins are split.", "Coordinates of k are in the reciprocal axes of the conventional cell.", "The remaining notes are on the crystal's structure and ground state.", "The gap in r²SCAN is typically 20 to 30% too narrow, by our tests."], "values": {"r²SCAN_gap_without_the_coupling_eV": 4.75, "r²SCAN_gap_with_the_coupling_eV": 4.75, "valence_top_at": "zone-boundary point k = (0, 1, 0)", "conduction_bottom_at": "Γ", "valence_spin_splitting_meV": 0, "valence_spin_splitting_coefficient_α_eV_Å": 0, "conduction_spin_splitting_meV": 0, "conduction_spin_splitting_coefficient_α_eV_Å": 0}, "structure": {"cell": {"a": 8.97, "b": 11.464, "c": 5.766, "beta": 108.39}, "sites": [["Ba", "4e", 0, 0.1568, 0.25], ["Al", "8f", 0.2409, 0.4242, 0.1517], ["Ge", "4e", 0, 0.7031, 0.25], ["O", "8f", 0.0478, 0.3709, 0.026], ["O", "8f", 0.1532, 0.2056, 0.7321], ["O", "8f", 0.2019, 0.0135, 0.0861]], "relaxed_in": "r²SCAN", "starting_structure": "a calculated one from the Alexandria database"}, "ground_state": {"method": "r²SCAN", "program": "dft", "energy_above_hull_meV_per_atom": 54, "magnetic_order": "none"}, "notes_on_the_results": {"notes": ["Without the coupling, neither edge is a threefold level that lies clear of the other bands, so no split-off energy is given."]}, "run_times": {"this_property": ["r²SCAN+SOC single point with band energies (20 atoms, 36 k-points, with a search for the band edges over many further k-points): 19 s on 16 vCPUs (AMD EPYC)."]}}